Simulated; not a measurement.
{"formula": "LaY2Pt2AgIn3", "space_group": "Amm2", "property": "relaxed structure and formation energy", "method": {"name": "r²SCAN", "program": "dft", "known_error": "On alloys and other crystals with few anions or none in our tests, it missed measured formation enthalpies by 0.05 eV per atom and volumes by 1.5% on average. Its competing phases and elements may have used any of our builds. Put on one zero, their energies agreed within 0.13 meV per atom in nine of ten, but about one magnetic run in fifty ended in another state."}, "notes": ["A learned potential took the relaxation's first steps, and DFT finished it. No distortion of lower symmetry was looked for, except any that an order of spins or orbitals brings, so the crystal may be unstable against one.", "The values with spin–orbit coupling rest on a further run, with no atom moved. All the others leave it out.", "The hull is built from a list of measured and predicted phases of these elements, in the same method. Most of those were relaxed by a learned potential and then loosely by DFT, which in a few left the potential's cell as it was.", "In our tests the cohesive energies of 22 transition metals missed by 0.4 eV per atom on average, and a compound carries its elements' errors in proportion.", "The states at the Fermi level are averaged over about 0.1 eV.", "A label such as In1 counts that element's sites, in the structure's order.", "Our list of phases has no other structure of this formula, so none was compared."], "structure": {"cell": {"a": 3.906, "b": 13.532, "c": 7.802}, "sites": [["La", "2a", 0, 0, 0], ["Y", "4d", 0, 0.2069, 0.3774], ["Pt", "4e", 0.5, 0.1695, 0.0837], ["Ag", "2a", 0, 0, 0.5826], ["In", "2b", 0.5, 0, 0.3277], ["In", "4e", 0.5, 0.134, 0.7118]], "relaxed_in": "r²SCAN", "before_relaxation": {"source": "a calculated one from the Open Quantum Materials Database", "space_group": "Amm2", "cell": {"a": 3.852, "b": 13.736, "c": 7.898}, "sites": [["La", "2a", 0, 0, 0], ["Y", "4d", 0, 0.205, 0.3824], ["Pt", "4e", 0.5, 0.1691, 0.0878], ["Ag", "2a", 0, 0, 0.5862], ["In", "2b", 0.5, 0, 0.3266], ["In", "4e", 0.5, 0.1358, 0.7175]]}}, "values": {"formation_energy_eV_per_atom": -0.919, "energy_above_hull_meV_per_atom": 17, "cohesive_energy_eV_per_atom": 4.65, "band_gap_eV": 0.0, "states_at_fermi_level_per_eV_per_atom": 0.48, "unenhanced_sommerfeld_coefficient_mJ_per_K2_per_mol_of_atoms": 1.12, "density_g_per_cm3": 9.34, "volume_Å3_per_atom": 22.91, "magnetic_order": "none", "formation_energy_with_spin_orbit_eV_per_atom": -0.911, "band_gap_with_spin_orbit_eV": 0.0, "states_at_fermi_level_with_spin_orbit_per_eV_per_atom": 0.46, "dimensions_of_bonding": 3, "is_polar": true, "nearest_neighbours_Å": {"Ag–In": 2.79, "Pt–In": 2.84, "Y–Pt": 3.03, "La–Pt": 3.08}, "neighbours": {"La": "4 Pt at 3.08 Å, 6 In (2 at 3.22 and 4 at 3.49 Å), 1 Ag at 3.26 Å and 2 La at 3.91 Å", "Y": "4 Pt (2 at 3.03 and 2 at 3.05 Å), 6 In (2 at 3.18, 2 at 3.41 and 2 at 3.44 Å) and 1 Ag at 3.23 Å", "Pt": "3 In (1 at 2.84, 1 at 2.94 and 1 at 2.98 Å), 4 Y (2 at 3.03 and 2 at 3.05 Å) and 2 La at 3.08 Å", "Ag": "6 In (2 at 2.79 and 4 at 2.85 Å), 2 Y at 3.23 Å and 1 La at 3.26 Å", "In1": "2 Ag at 2.79 Å, 2 Pt at 2.98 Å, 2 La at 3.22 Å and 4 Y at 3.44 Å", "In2": "2 Pt at 2.84 and 2.94 Å, 2 Ag at 2.85 Å, 4 Y (2 at 3.18 and 2 at 3.41 Å), 2 La at 3.49 Å and 1 In at 3.50 Å"}, "shortest_distances_of_other_pairs_Å": {"Y–Y": 3.91, "Pt–Pt": 3.91, "Ag–Ag": 3.91}, "lowest_mixture_of_other_formulas": [{"formula": "Y3Pt2AgIn3", "space_group": "P-62m", "share_of_atoms": 0.667, "formation_energy_eV_per_atom": -0.939, "structure_is_from": "our own calculations"}, {"formula": "La3Pt2AgIn3", "space_group": "P-62m", "share_of_atoms": 0.333, "formation_energy_eV_per_atom": -0.93, "structure_is_from": "OQMD"}], "energy_above_that_mixture_meV_per_atom": 17}, "notes_on_the_results": {"notes": ["The formation energy is relative to double hcp La, hcp Y (ferromagnetic in r²SCAN, unlike the real metal; the moments lower that metal by about 40 meV per Y atom), fcc Pt, fcc Ag and tetragonal In.", "No lower state came from starting with parallel spins."]}, "run_times": {"relaxation_and_ground_state": ["The learned potential PET-MAD, first guess at the structure, which DFT may not use (9 atoms): 10 s on 4 vCPUs (Intel Xeon).", "r²SCAN single point, 5 runs (9 atoms): from 14 s (168 k-points, light settings) to 37 s (480 k-points) on 4 vCPUs (AMD EPYC), summing to 2.0 min.", "r²SCAN relaxation, 2 runs (9 atoms, 5 steps): 16 s (180 k-points) and 23 s (480 k-points) on 16 vCPUs (AMD EPYC).", "r²SCAN single point with band energies (9 atoms, 210 k-points, bands at 197 k-points): 18 s on 16 vCPUs (AMD EPYC).", "r²SCAN single point with density of states (9 atoms, 96 k-points, 768-point k-mesh for the density of states): 9 s on 16 vCPUs (AMD EPYC).", "r²SCAN+SOC single point with density of states (9 atoms, 96 k-points, 768-point k-mesh for the density of states): 39 s on 16 vCPUs (AMD EPYC).", "Together these used 37 vCPU-minutes."]}}